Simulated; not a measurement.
{"formula": "SrCr2F6", "space_group": "C2/m", "property": "altermagnetism and spin splitting", "method": {"name": "r²SCAN+U (U = 1 eV on Cr)", "program": "dft", "known_error": "Its classing of a given order agreed with a second analysis for all 137 antiferromagnets in our tests, so it is as sure as the calculated order and structure."}, "notes": ["In the calculated order, spins are opposed in all of the Cr–Cr pairs at 3.05 Å and in none at 3.33 Å. The real crystal's pattern can be another.", "The remaining notes are on the crystal's structure and ground state.", "In our tests on five chlorides and bromides, the gap in r²SCAN with a U was up to 1.5 eV too narrow. We have tested no fluoride, whose gap may be several eV too narrow.", "r²SCAN+U can choose the wrong magnetic order, or give one to a crystal that really has none."], "caution": "The crystal's structure or ground state is in some doubt; see the notes after the results.", "values": {"is_altermagnet": false, "largest_spin_moment_within_a_sphere_μB": 3.09}, "structure": {"cell": {"a": 5.936, "b": 9.096, "c": 5.14, "beta": 94.42}, "sites": [["Sr", "2a", 0, 0, 0], ["Cr", "4h", 0, 0.3325, 0.5], ["F", "4i", 0.3561, 0, 0.2876], ["F", "8j", 0.1556, 0.1824, 0.7218]], "relaxed_in": "r²SCAN+U (U = 1 eV on Cr)", "starting_structure": "a calculated one from the Alexandria database"}, "ground_state": {"method": "r²SCAN+U", "program": "dft", "energy_above_hull_meV_per_atom": 71, "magnetic_order": "antiferromagnetic"}, "notes_on_the_results": {"notes": ["It isn't an altermagnet, since a translation takes one spin's atoms to the other's, which makes the two spins' bands the same at every k-point. None of the orders that were searched is one.", "The remaining notes are on the crystal's structure and ground state.", "The lowest calculated mixture of competing phases rests on the fitted energy of Cr, with which that metal's compounds are usually off by 0.1 eV for each of its atoms, and seldom by over 0.3. Alloys and other metal-rich compounds of Cr are left out in r²SCAN+U, and one of them might lower the mixture."]}}